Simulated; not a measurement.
{"formula": "Sr2CuWO6", "space_group": "I4/mmm", "property": "Bader charges", "method": {"name": "r²SCAN+U (U = 3 eV on Cu and 3 eV on W), with Bader's analysis of the density", "program": "our DFT code", "known_error": "In our tests on over 100 crystals, our DFT code's and VASP's mean charges of an element differed by 0.01 e in the median, and by about 0.3 e at most, in perchlorates, where our DFT code's match a calculation with all the electrons."}, "notes": ["A Bader charge is not an oxidation state: in a salt it's usually smaller, and in an alloy it also counts how the atoms share the space.", "Our own script averages the atoms' charges, and gives any maximum of the density on a bond between two like atoms of a non-metal or metalloid to those atoms.", "The values leave out spin–orbit coupling.", "The remaining notes are on the crystal's structure and ground state.", "In our tests on ten oxides and oxychlorides of divalent Cu, the gap in r²SCAN with a U missed measured ones by 0.4 eV on average, and was from 1.0 too narrow to 0.4 too wide.", "r²SCAN+U can choose the wrong magnetic order, or give one to a crystal that really has none.", "With a U, an order of the d orbitals can distort a crystal far more than it really does."], "structure": {"cell": {"a": 5.471, "c": 8.362}, "sites": [["Sr", "4d", 0, 0.5, 0.25], ["Cu", "2a", 0, 0, 0], ["W", "2b", 0, 0, 0.5], ["O", "4e", 0, 0, 0.2715], ["O", "8h", 0.2532, 0.2532, 0]], "relaxed_in": "r²SCAN+U (U = 3 eV on Cu and 3 eV on W)", "starting_structure": "a calculated one from the Materials Project"}, "values": {"mean_charges_e": {"Sr": 1.66, "Cu": 1.3, "W": 3.17, "O": -1.3}, "mean_basin_volumes_Å3": {"Sr": 16.2, "Cu": 8.4, "W": 8.2, "O": 12.7}}, "ground_state": {"method": "r²SCAN+U", "program": "our DFT code", "energy_above_hull_meV_per_atom": 24, "magnetic_order": "antiferromagnetic"}, "notes_on_the_results": {"notes": ["The remaining notes are on the crystal's structure and ground state.", "The crystal's relaxation began in space group Fm-3m with 10 atoms in the primitive cell, and didn't keep that symmetry.", "Another structure of this formula, a measured one (COD 1533206) in space group I4/m, lies 13 meV per atom below the crystal."]}, "run_times": {"this_property": ["Our DFT code, r²SCAN+U single point with Bader charges (20 atoms, 256 k-points, spin-polarised): 64 s on 16 vCPUs (Intel Xeon)."]}}